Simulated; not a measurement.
{"formula": "CdTe", "space_group": "F-43m", "property": "point defect", "of": {"defect": "O on Te's site"}, "method": {"name": "HSE06 supercell at one k-point, with the atoms relaxed from where r²SCAN+rVV10 left them after a search in PBEsol, and corrected for its size, with r²SCAN+rVV10's changes of energy in a larger supercell of 128 atoms", "program": "VASP 6.6.1, with our DFT code for the band gap and the permittivities, and pydefect 0.10.1 for the correction", "known_error": "This sort of defect wasn't checked systematically, but donors' levels deeper than 0.1 eV were 0.3 eV from measured ones on average, and anion vacancies' 0.5 eV; those tests had no larger supercell and no relaxation in the hybrid."}, "notes": ["Charges from +2 to −2 were calculated, in a supercell of 54 atoms whose images lie 13.8 Å apart. There, at one mean-value k-point, away from Γ, VASP relaxed 15 defect structures with PBEsol, and then, with r²SCAN+rVV10, the best at each charge that the defect held. A relaxation stops, often at its first step in the second functional, once it is predicted to gain under 4 meV more in the first or 8 meV in the second, and that gain is counted. One that runs out of steps may have up to 50 meV left. The size correction (after Kumagai and Oba) uses a static permittivity of 10.5.", "An electron that might trap itself beside it wasn't sought. Only the nearest neighbours are listed, so longer bonds may be left out.", "The remaining notes are on the crystal's structure and ground state.", "Without spin–orbit coupling, a narrow gap in r²SCAN+rVV10 of a compound of Sb, Te, Hg or Tl can be too wide as well as too narrow.", "With spin–orbit coupling a gap in r²SCAN+rVV10 is usually too narrow, so it needn't be nearer the real one than the gap without."], "structure": {"cell": {"a": 6.52}, "sites": [["Cd", "4a", 0, 0, 0], ["Te", "4c", 0.25, 0.25, 0.25]], "relaxed_in": "r²SCAN+rVV10", "starting_structure": "a measured one from the Crystallography Open Database"}, "values": {"host_band_gap_eV": 1.57, "stable_charges": [0], "transition_levels": []}, "ground_state": {"method": "r²SCAN+rVV10", "program": "our DFT code", "energy_above_hull_meV_per_atom": 0, "magnetic_order": "none"}, "notes_on_the_results": {"notes": ["VASP then relaxed the perfect cell and five of the defect's structures in HSE06, on the same lattice but without dispersion forces. The perfect cell's atoms hardly moved. The valence-band top is the perfect cell's highest level, moved by r²SCAN's step from its k-point to the true top, and the gap of 1.6 eV is HSE06's by our DFT code. These values leave out spin–orbit coupling, which narrows the ground state's gap by 0.26 eV.", "With r²SCAN+rVV10, VASP also relaxed the states that are stable or nearly so in a larger supercell, of 128 atoms whose images lie 18.4 Å apart, and corrected them likewise. That changed their energies by −0.19 eV at 0 and −0.11 eV at −1. HSE06 wasn't run in that cell, and its energies at those charges are given the same changes.", "The defect is neutral at every Fermi level, with no level found in the gap. No positive state was found to be stable in the gap (though the crossing (+2/0) lies only 0.32 eV inside the valence band). No negative state was found to be stable in the gap (though the crossing (0/−1) lies only 0.21 eV inside the conduction band).", "Counting from the valence-band top, the study from r²SCAN+rVV10's energies, in the same gap, has no level in the gap.", "At a charge of 0, it has 4 Cd at 2.32 Å, where Te had 4 Cd at 2.82 Å.", "At a charge of +2 it can rearrange, but the best such structure that was found misses being stable by 0.64 eV where it comes nearest: it has 1 Te at 1.97 Å and 2 Cd at 2.32 Å, where Te had 4 Cd at 2.82 Å, and lies 1.5 Å off the site, and one Te atom has moved 1.6 Å towards the defect's site.", "The defect's own relaxation in HSE06 gained 0.01 eV at +2, 0.01 eV at +1, 0.00 eV at 0, 0.00 eV at −1 and 0.01 eV at −2."]}, "run_times": {"this_property": ["Our DFT code, r²SCAN single point, 2 runs (2 atoms): 2 s (5×5×5 k-mesh) and 3 s (8×8×8 k-mesh) on 4 vCPUs (Intel Xeon 6975P-C).", "Our DFT code, r²SCAN single point with band energies, 3 runs (2 atoms): from 3 s (7×7×7 k-mesh, bands at 4 k-points) to 5 s (5×5×5 k-mesh, bands at 2 k-points) on 4 vCPUs, summing to 12 s.", "Our DFT code, HSE06 single point (2 atoms, 6×6×6 k-mesh): 4 s on 16 vCPUs (AMD EPYC).", "Our DFT code, r²SCAN DFPT Γ-point phonons, permittivity and Born charges with their ground state (2 atoms, 7×7×7 k-mesh, 10×10×10 k-mesh for the density and further k-points of its own for the field's response): 36 s on 4 vCPUs (AMD EPYC).", "pydefect, finite-size charge corrections, 24 runs: 2 to 3 s each on 4 vCPUs, summing to 49 s.", "Its runs, timed or not, include those on the perfect crystal, and the semilocal search for the defect's structures."]}}